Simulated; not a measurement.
{"formula": "ZrTiGe", "space_group": "I4/mmm", "property": "magnetic ground state among collinear orders", "method": {"name": "r²SCAN", "program": "dft", "known_error": "On metals with no moment on V to Ni or in an f shell in our tests, it told rightly whether a magnet has a net moment or is an antiferromagnet in 4 of 7, gave moments to 7 of 18 that have no magnetic order, and made weak magnets' moments several times too large. Its competing phases and elements may have used any of our builds. Put on one zero, their energies agreed within 0.13 meV per atom in nine of ten, but about one magnetic run in fifty ended in another state."}, "notes": ["The moments are spins alone, and a site's is that within a sphere whose radius is about 0.4 of its atom's shortest bond.", "r²SCAN can give a metal moments that are too large, or that the real one lacks, and can choose the wrong order."], "caution": "Some of these results are doubtful; see the notes after them.", "structure": {"cell": {"a": 3.843, "c": 14.841}, "sites": [["Zr", "4e", 0, 0, 0.1783], ["Ti", "4c", 0, 0.5, 0], ["Ge", "4e", 0, 0, 0.3693]], "relaxed_in": "r²SCAN", "starting_structure": "a calculated one from the Alexandria database"}, "values": {"magnetic_order": "antiferromagnetic", "kind_of_order_is_decided_in_this_method": true, "net_moment_μB_per_formula_unit": 0.0, "site_moments_μB": {"Ti": [0.76, -0.76]}, "list_of_orders": [{"order": "the ground state's order (spins opposed in none of the Ti–Ti pairs at 2.72 Å and all at 7.41 Å)", "energy_meV_per_magnetic_atom": -9.6}, {"order": "spins opposed in none of the Ti–Ti pairs at 2.72 Å and half at 7.41 Å", "energy_meV_per_magnetic_atom": -5.0}, {"order": "parallel spins", "energy_meV_per_magnetic_atom": 0}, {"order": "spins opposed in half of the Ti–Ti pairs at 2.72 Å and half at 7.41 Å", "energy_meV_per_magnetic_atom": 18.7}]}, "ground_state": {"method": "r²SCAN", "program": "dft", "energy_above_hull_meV_per_atom": 6}, "notes_on_the_results": {"notes": ["By their coarse meshes of k-points, the list's energies can be several meV off.", "The crystal lies 6 meV per atom above another structure of this formula, one from our own calculations in space group P4/nmm.", "Spins are parallel out to 6.08 Å, and opposed in all of the Ti–Ti pairs at 7.42 Å and in none at 7.69 Å. The spins form alternating (001) layers, 7.4 Å apart.", "This is the lowest state found from ten collinear starts. The list's distances and energies, per Ti, are from rougher runs with fewer k-points, on the structure relaxed from parallel spins. With the two compared states relaxed and with the full k-points, this state lies 9.1 meV per Ti below parallel spins. The list leaves out further states, from +45 up."]}}